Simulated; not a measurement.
{"formula": "CsCuF6", "space_group": "R-3m", "property": "effective masses", "method": {"name": "r²SCAN without spin–orbit coupling or phonons, as the bare bands' conductivity masses, averaged over each edge's carriers at 300 K", "program": "The DFT code and BoltzTraP2 26.3.1"}, "notes": ["A carrier's mass is the harmonic mean over directions.", "The distance to the next band is the least at one k-point, among the states within 0.1 eV of the edge.", "Coordinates of k are in the reciprocal axes of the conventional cell.", "The remaining notes are on the crystal's structure and ground state.", "In our tests on oxides and fluorides of Cu or Ag that is beyond divalent, the gap in r²SCAN was typically 45 to 65% narrower than HSE06's, which may itself be too wide."], "caution": "Some of these results are doubtful; see the notes after them.", "structure": {"cell": {"a": 7.752, "c": 7.795}, "sites": [["Cs", "3a", 0, 0, 0], ["Cu", "3b", 0, 0, 0.5], ["F", "18h", 0.1066, 0.8934, 0.6314]], "relaxed_in": "r²SCAN", "starting_structure": "a calculated one from the Alexandria database"}, "values": {"electron_mass_mₑ": 4.4, "electron_masses_by_direction_mₑ": {"in the ab plane": 3.4, "along c": 11}, "electron_density_of_states_mass_mₑ": 9.5, "effective_density_of_conduction_states_at_300_K_per_cm3": 7.3e+20, "conduction_bottom_at": "zone-boundary point k = (0.5, 0.5, 0)", "distance_to_the_next_conduction_band_eV": 0.0, "hole_mass_mₑ": 6.5, "hole_masses_by_direction_mₑ": {"in the ab plane": 5.3, "along c": 12}, "hole_density_of_states_mass_mₑ": 6.1, "effective_density_of_valence_states_at_300_K_per_cm3": 3.8e+20, "valence_top_at": "Γ", "distance_to_the_next_valence_band_eV": 0.12}, "ground_state": {"method": "r²SCAN", "program": "dft", "energy_above_hull_meV_per_atom": 35, "magnetic_order": "none"}, "notes_on_the_results": {"notes": ["The gap of these bands, 1.11 eV, is well under HSE06's with spin–orbit coupling, 2.68, but HSE06 can overstate the gaps of such compounds, so either may be the nearer.", "The remaining notes are on the crystal's structure and ground state.", "Another structure of this formula, one from Alexandria in space group R-3m too but with its atoms arranged differently, lies 10 meV per atom below the crystal."], "on_the_method": {"known_error": "We have no test on bands as narrow as its electrons' and holes', whose masses depend strongly on the functional, and whose real carriers often hop as small polarons."}}, "run_times": {"this_property": ["r²SCAN single point with band energies, 2 runs (8 atoms, 80 k-points): 9 s (bands at 65 k-points) and 14 s (bands at 60 k-points) on 4 vCPUs (Intel Xeon).", "r²SCAN single point with band energies, 3 runs (8 atoms, 80 k-points): from 8 s to 19 s (both of those: bands at 320 k-points) on 16 vCPUs (Intel Xeon), summing to 43 s.", "BoltzTraP2, band interpolation and Boltzmann transport (8 atoms, 5 bands, 366 irreducible k-points): 5 s on 4 vCPUs (Intel Xeon).", "Together these used 13 vCPU-minutes."]}}